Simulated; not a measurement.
{"formula": "Ba2CdGe2O7", "space_group": "P-42_1m", "property": "electric field gradients and quadrupole couplings", "method": {"name": "r²SCAN", "program": "dft", "known_error": "In our tests on 74 crystals, 83 quadrupole couplings of various elements lay typically 10% from the measured ones, and within 25% four times in five, though small ones can be far off."}, "notes": ["The gradients are for atoms at rest. Vzz is the tensor's principal value of largest size. A coupling is the size of eQVzz/h, for the isotope's tabulated quadrupole moment Q (Stone, IAEA, INDC(NDS)-0833, 2021). A site's number counts its element's sites in the structure's order.", "The remaining notes are on the crystal's structure and ground state.", "The gap in r²SCAN is typically 20 to 30% too narrow, by our tests."], "caution": "Some of these results are doubtful; see the notes after them.", "structure": {"cell": {"a": 8.661, "c": 5.537}, "sites": [["Ba", "4e", 0.1656, 0.6656, 0.4935], ["Cd", "2a", 0, 0, 0], ["Ge", "4e", 0.3626, 0.8626, 0.0531], ["O", "2c", 0, 0.5, 0.8338], ["O", "4e", 0.3601, 0.8601, 0.7419], ["O", "8f", 0.0773, 0.1963, 0.7904]], "relaxed_in": "r²SCAN", "starting_structure": "a calculated one from the Materials Project"}, "values": {"sites": {"Ba": {"Vzz_1e21_V_per_m2": -10.8, "asymmetry": 0.24, "isotope": "137Ba", "quadrupole_coupling_size_MHz": 61.7, "highest_NQR_line_MHz": 31.1}, "Cd": {"Vzz_1e21_V_per_m2": 6.83, "asymmetry": 0.0}, "Ge": {"Vzz_1e21_V_per_m2": 8.99, "asymmetry": 0.87, "isotope": "73Ge", "quadrupole_coupling_size_MHz": 42.6, "highest_NQR_line_MHz": 6.64}, "O1": {"Vzz_1e21_V_per_m2": 9.52, "asymmetry": 0.44, "Vzz_axis": "at right angles to c", "isotope": "17O", "quadrupole_coupling_size_MHz": 5.89, "highest_NQR_line_MHz": 1.71}, "O2": {"Vzz_1e21_V_per_m2": 9.57, "asymmetry": 0.04, "Vzz_axis": "along c (towards a neighbouring Ge)", "isotope": "17O", "quadrupole_coupling_size_MHz": 5.92, "highest_NQR_line_MHz": 1.78}, "O3": {"Vzz_1e21_V_per_m2": 8.12, "asymmetry": 0.51, "Vzz_axis": "towards a neighbouring Ge", "isotope": "17O", "quadrupole_coupling_size_MHz": 5.02, "highest_NQR_line_MHz": 1.44}}}, "ground_state": {"method": "r²SCAN", "program": "dft", "energy_above_hull_meV_per_atom": 0, "magnetic_order": "none"}, "notes_on_the_results": {"notes": ["By Löwdin's projections, O1's p orbital along the axis of Vzz holds 1.53 electrons, and the two across it 1.77 each on average; O2's p orbital along the axis of Vzz holds 1.52 electrons, and the two across it 1.76 each on average; O3's p orbital along the axis of Vzz holds 1.58 electrons, and the two across it 1.77 each on average. These counts move charge from anions to cations, so they compare only between sites with like neighbours, and to about 0.03 electron. In our tests such counts followed large changes of a gradient, but not always those of about 10%.", "Where the asymmetry is near 1, Vzz's sign and axis say little."]}, "run_times": {"this_property": ["r²SCAN single point with electric field gradients (24 atoms, 90 k-points): 57 s on 4 vCPUs (Intel Xeon).", "r²SCAN single point (24 atoms, 90 k-points): 87 s on 4 vCPUs (Intel Xeon).", "Together these used 9.6 vCPU-minutes."]}}